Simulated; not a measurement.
{"series": "Ions by the loss of Cl from TaClₙ(OH), in the gas", "what_changes": "the number of Cl ligands, n", "about": "These values are gathered from the members' own records, and the series may have further members that aren't given here. A pair of members is compared in the methods that have both. The methods disagree on it if two put it in opposite orders, each by more than any stated margin, and it's otherwise too close to tell if one is within that margin. Signs are counted likewise. A percentage is null where the mean size is within the margin. Agreement between methods doesn't show that they're right.", "quantities": [{"quantity": "the threshold at 0 K of dissociative attachment, with the electron on what is lost, in eV", "methods_and_checks": ["A threshold is the least energy that an electron has to bring for the parts at rest, with no barrier or resonance calculated, and a negative one means that the step gives out energy. Single points in PySCF, in a triple-zeta basis with diffuse functions (quadruple zeta for CCSD(T)), on ωB97X-D3(BJ) structures, with a shared spin–orbit shift and, unless the value is vertical, zero-point energy. A member may never have been made. Each ion has the lowest form that any start reached. Other isomers weren't searched for, and may lie lower. Thresholds of attachment aren't checked against measurements."], "members": [{"member": "e⁻ + TaCl(OH) → Ta(OH) + Cl⁻", "note": "The methods disagree on the spin of TaCl(OH): the doublet is lower in ωB97M-V, by up to 0.12 eV. The relaxed TaCl(OH) is taken as the quartet in every method. In the reference determinant of CCSD(T), Ta(OH) is a mixture of spins (⟨S²⟩ is 2.20, against 2.00 for a pure triplet), which makes CCSD(T) and B2GP-PLYP-D3(BJ) less sure.", "ωB97M-V": 1.44, "PBE0-D3(BJ)": 1.81, "r²SCAN-D4": 1.98, "B2GP-PLYP-D3(BJ)": 1.74, "CCSD(T)": 1.53}, {"member": "e⁻ + TaCl2(OH) → TaCl(OH) + Cl⁻", "note": "The methods disagree on the spin of TaCl(OH): the doublet is lower in ωB97M-V, by up to 0.12 eV. The relaxed TaCl(OH) is taken as the quartet in every method. The triplet of TaCl2(OH) lies too close to its singlet to be sure of its spin. Its own record has more doubts.", "ωB97M-V": 1.48, "PBE0-D3(BJ)": 1.3, "r²SCAN-D4": 1.39, "B2GP-PLYP-D3(BJ)": 1.44, "CCSD(T)": 1.36}, {"member": "e⁻ + TaCl3(OH) → TaCl2(OH) + Cl⁻", "note": "The triplet of TaCl2(OH) lies too close to its singlet to be sure of its spin. In ωB97M-V, TaCl2(OH) is a mixture of spins (⟨S²⟩ is 0.32, against 0.00 for a pure singlet), and no energy is corrected for that.", "ωB97M-V": 0.62, "PBE0-D3(BJ)": 0.83, "r²SCAN-D4": 0.84, "B2GP-PLYP-D3(BJ)": 0.8, "CCSD(T)": 0.66}, {"member": "e⁻ + TaCl4(OH) → TaCl3(OH) + Cl⁻", "ωB97M-V": 0.16, "PBE0-D3(BJ)": 0.31, "r²SCAN-D4": 0.4, "B2GP-PLYP-D3(BJ)": 0.4, "CCSD(T)": 0.29}], "agreement": {"margin": 0.05, "all methods": {"on_each_member's_sign": {"agree": 4, "disagree": 0}, "on_each_pair's_order": {"agree": 5, "disagree": 0, "too_close_to_tell": 1}}, "PBE0-D3(BJ) against ωB97M-V": {"on_each_member's_sign": {"agree": 4, "disagree": 0}, "on_each_pair's_order": {"agree": 5, "disagree": 0, "too_close_to_tell": 1}, "mean_difference": 0.138, "mean_absolute_difference_as_percent_of_the_mean_size": 24.6, "mean_absolute_difference_in_changes_between_members_as_percent_of_their_mean_size": 35.8}, "r²SCAN-D4 against ωB97M-V": {"on_each_member's_sign": {"agree": 4, "disagree": 0}, "on_each_pair's_order": {"agree": 5, "disagree": 0, "too_close_to_tell": 1}, "mean_difference": 0.227, "mean_absolute_difference_as_percent_of_the_mean_size": 29.5, "mean_absolute_difference_in_changes_between_members_as_percent_of_their_mean_size": 40.0}, "B2GP-PLYP-D3(BJ) against ωB97M-V": {"on_each_member's_sign": {"agree": 4, "disagree": 0}, "on_each_pair's_order": {"agree": 5, "disagree": 0, "too_close_to_tell": 1}, "mean_difference": 0.17, "mean_absolute_difference_as_percent_of_the_mean_size": 20.5, "mean_absolute_difference_in_changes_between_members_as_percent_of_their_mean_size": 22.6}, "CCSD(T) against ωB97M-V": {"on_each_member's_sign": {"agree": 4, "disagree": 0}, "on_each_pair's_order": {"agree": 5, "disagree": 0, "too_close_to_tell": 1}, "mean_difference": 0.035, "mean_absolute_difference_as_percent_of_the_mean_size": 10.3, "mean_absolute_difference_in_changes_between_members_as_percent_of_their_mean_size": 16.7}}}, {"quantity": "the threshold at 0 K of dissociative ionisation, in eV", "methods_and_checks": ["A threshold is the least energy that an electron has to bring for the parts at rest, with no barrier or resonance calculated, and a negative one means that the step gives out energy. Single points in PySCF, in a triple-zeta basis with diffuse functions (quadruple zeta for CCSD(T)), on ωB97X-D3(BJ) structures, with a shared spin–orbit shift and, unless the value is vertical, zero-point energy. A member may never have been made. Each ion has the lowest form that any start reached. Other isomers weren't searched for, and may lie lower. The check that follows covers only the members that are marked as within it. On 16 measured thresholds of dissociative ionisation (of halomethanes, three hydrides and three carbonyls), ωB97M-V is off by a mean of 0.25 eV (2.1%), which passes the limit of 3% that was set beforehand, as do its trends."], "members": [{"member": "e⁻ + TaCl(OH) → Ta(OH)⁺ + Cl + 2 e⁻", "note": "The methods disagree on the spin of TaCl(OH): the doublet is lower in ωB97M-V, by up to 0.12 eV. The relaxed TaCl(OH) is taken as the quartet in every method. The doublet of Ta(OH)⁺ lies too close to its quartet to be sure of its spin.", "ωB97M-V": 11.97, "PBE0-D3(BJ)": 11.99, "r²SCAN-D4": 12.1, "B2GP-PLYP-D3(BJ)": 12.03, "CCSD(T)": 12.01}, {"member": "e⁻ + TaCl2(OH) → TaCl(OH)⁺ + Cl + 2 e⁻", "note": "The triplet of TaCl2(OH) lies too close to its singlet to be sure of its spin. In ωB97M-V, TaCl2(OH) is a mixture of spins (⟨S²⟩ is 0.32, against 0.00 for a pure singlet), and no energy is corrected for that.", "ωB97M-V": 12.26, "PBE0-D3(BJ)": 12.09, "r²SCAN-D4": 12.18, "B2GP-PLYP-D3(BJ)": 12.16, "CCSD(T)": 12.2}, {"member": "e⁻ + TaCl3(OH) → TaCl2(OH)⁺ + Cl + 2 e⁻", "ωB97M-V": 11.47, "PBE0-D3(BJ)": 11.44, "r²SCAN-D4": 11.47, "B2GP-PLYP-D3(BJ)": 11.4, "CCSD(T)": 11.37}, {"member": "e⁻ + TaCl4(OH) → TaCl3(OH)⁺ + Cl + 2 e⁻", "ωB97M-V": 10.53, "PBE0-D3(BJ)": 10.52, "r²SCAN-D4": 10.58, "B2GP-PLYP-D3(BJ)": 10.5, "CCSD(T)": 10.51}], "agreement": {"margin": 0.05, "all methods": {"on_each_member's_sign": {"agree": 4, "disagree": 0}, "on_each_pair's_order": {"agree": 6, "disagree": 0}}, "PBE0-D3(BJ) against ωB97M-V": {"on_each_member's_sign": {"agree": 4, "disagree": 0}, "on_each_pair's_order": {"agree": 6, "disagree": 0}, "mean_difference": -0.0475, "mean_absolute_difference_as_percent_of_the_mean_size": 0.5, "mean_absolute_difference_in_changes_between_members_as_percent_of_their_mean_size": 10.4}, "r²SCAN-D4 against ωB97M-V": {"on_each_member's_sign": {"agree": 4, "disagree": 0}, "on_each_pair's_order": {"agree": 6, "disagree": 0}, "mean_difference": 0.025, "mean_absolute_difference_as_percent_of_the_mean_size": 0.6, "mean_absolute_difference_in_changes_between_members_as_percent_of_their_mean_size": 12.0}, "B2GP-PLYP-D3(BJ) against ωB97M-V": {"on_each_member's_sign": {"agree": 4, "disagree": 0}, "on_each_pair's_order": {"agree": 6, "disagree": 0}, "mean_difference": -0.035, "mean_absolute_difference_as_percent_of_the_mean_size": 0.6, "mean_absolute_difference_in_changes_between_members_as_percent_of_their_mean_size": 9.1}, "CCSD(T) against ωB97M-V": {"on_each_member's_sign": {"agree": 4, "disagree": 0}, "on_each_pair's_order": {"agree": 6, "disagree": 0}, "mean_difference": -0.035, "mean_absolute_difference_as_percent_of_the_mean_size": 0.5, "mean_absolute_difference_in_changes_between_members_as_percent_of_their_mean_size": 8.1}}}, {"quantity": "the threshold at 0 K of dissociative attachment, with the electron on what remains, in eV", "methods_and_checks": ["A threshold is the least energy that an electron has to bring for the parts at rest, with no barrier or resonance calculated, and a negative one means that the step gives out energy. Single points in PySCF, in a triple-zeta basis with diffuse functions (quadruple zeta for CCSD(T)), on ωB97X-D3(BJ) structures, with a shared spin–orbit shift and, unless the value is vertical, zero-point energy. A member may never have been made. Each ion has the lowest form that any start reached. Other isomers weren't searched for, and may lie lower. Thresholds of attachment aren't checked against measurements."], "members": [{"member": "e⁻ + TaCl(OH) → Ta(OH)⁻ + Cl", "note": "The methods disagree on the spin of TaCl(OH): the doublet is lower in ωB97M-V, by up to 0.12 eV. The relaxed TaCl(OH) is taken as the quartet in every method.", "ωB97M-V": 4.58, "PBE0-D3(BJ)": 4.74, "r²SCAN-D4": 4.86, "B2GP-PLYP-D3(BJ)": 4.81, "CCSD(T)": 4.57}, {"member": "e⁻ + TaCl2(OH) → TaCl(OH)⁻ + Cl", "note": "The methods disagree on the spin of TaCl(OH)⁻: the singlet is lower in r²SCAN-D4, by up to 0.09 eV. The relaxed TaCl(OH)⁻ is taken as the triplet in every method. The triplet of TaCl2(OH) lies too close to its singlet to be sure of its spin. Its own record has more doubts.", "ωB97M-V": 3.83, "PBE0-D3(BJ)": 3.9, "r²SCAN-D4": 4.17, "B2GP-PLYP-D3(BJ)": 3.84, "CCSD(T)": 3.7}, {"member": "e⁻ + TaCl3(OH) → TaCl2(OH)⁻ (rearranged) + Cl", "note": "TaCl2(OH)⁻ has 1 new Ta–H contact at a bonding distance (2.27 Å). So this value isn't comparable with an intact ion's.", "ωB97M-V": 3.33, "PBE0-D3(BJ)": 3.43, "r²SCAN-D4": 3.54, "B2GP-PLYP-D3(BJ)": 3.34, "CCSD(T)": 3.16}, {"member": "e⁻ + TaCl4(OH) → TaCl3(OH)⁻ + Cl", "note": "In ωB97M-V, TaCl3(OH)⁻ is a mixture of spins (⟨S²⟩ is 0.24, against 0.00 for a pure singlet), and no energy is corrected for that.", "ωB97M-V": 2.08, "PBE0-D3(BJ)": 2.39, "r²SCAN-D4": 2.51, "B2GP-PLYP-D3(BJ)": 2.39, "CCSD(T)": 2.08}], "agreement": {"margin": 0.05, "all methods": {"on_each_member's_sign": {"agree": 4, "disagree": 0}, "on_each_pair's_order": {"agree": 6, "disagree": 0}}, "PBE0-D3(BJ) against ωB97M-V": {"on_each_member's_sign": {"agree": 4, "disagree": 0}, "on_each_pair's_order": {"agree": 6, "disagree": 0}, "mean_difference": 0.16, "mean_absolute_difference_as_percent_of_the_mean_size": 4.6, "mean_absolute_difference_in_changes_between_members_as_percent_of_their_mean_size": 9.8}, "r²SCAN-D4 against ωB97M-V": {"on_each_member's_sign": {"agree": 4, "disagree": 0}, "on_each_pair's_order": {"agree": 6, "disagree": 0}, "mean_difference": 0.315, "mean_absolute_difference_as_percent_of_the_mean_size": 9.1, "mean_absolute_difference_in_changes_between_members_as_percent_of_their_mean_size": 9.0}, "B2GP-PLYP-D3(BJ) against ωB97M-V": {"on_each_member's_sign": {"agree": 4, "disagree": 0}, "on_each_pair's_order": {"agree": 6, "disagree": 0}, "mean_difference": 0.14, "mean_absolute_difference_as_percent_of_the_mean_size": 4.1, "mean_absolute_difference_in_changes_between_members_as_percent_of_their_mean_size": 14.0}, "CCSD(T) against ωB97M-V": {"on_each_member's_sign": {"agree": 4, "disagree": 0}, "on_each_pair's_order": {"agree": 6, "disagree": 0}, "mean_difference": -0.0775, "mean_absolute_difference_as_percent_of_the_mean_size": 2.2, "mean_absolute_difference_in_changes_between_members_as_percent_of_their_mean_size": 7.9}}}]}